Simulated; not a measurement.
{"formula": "Ba3Pt7Sn2", "space_group": "R-3m", "property": "plasma frequency and Fermi velocity", "method": {"name": "r²SCAN", "program": "The DFT code and BoltzTraP2 26.3.1", "known_error": "In our tests on 28 metals, its plasma frequencies missed the measured ones by 13% in the median and were mostly too high, most of all in the magnets Fe and FeSn, at 1.7 and 2.6 times the measured."}, "notes": ["BoltzTraP2 interpolated the bands from 264 irreducible k-points. The sums over the Fermi surface are at 300 K, without spin–orbit coupling. The plasma frequency is Drude's, unscreened. All electrons are taken to have one mean free path λ, which isn't calculated. Correlations that make electrons heavier are left out."], "structure": {"cell": {"a": 5.86, "c": 26.443}, "sites": [["Ba", "3a", 0, 0, 0], ["Ba", "6c", 0, 0, 0.1424], ["Pt", "3b", 0, 0, 0.5], ["Pt", "18h", 0.1607, 0.8393, 0.4131], ["Sn", "6c", 0, 0, 0.3293]], "relaxed_in": "r²SCAN", "starting_structure": "a calculated one from the Alexandria database"}, "values": {"plasma_frequency_eV": 3.48, "rms_fermi_velocity_1e5_m_per_s": 5.34, "resistivity_times_mean_free_path_1e-16_ohm_m2": 22.9, "lowest_plasma_frequency_eV": 2.4, "highest_plasma_frequency_eV": 4.98, "resistivity_times_mean_free_path_along_best_axis_1e-16_ohm_m2": 12.0, "resistivity_times_mean_free_path_along_worst_axis_1e-16_ohm_m2": 42.1}, "ground_state": {"method": "r²SCAN", "program": "dft", "energy_above_hull_meV_per_atom": 75, "magnetic_order": "none"}, "notes_on_the_results": {"notes": ["The plasma frequency is 2.40 eV in the ab plane and 4.98 along c, with a root mean square of 3.48. On their own k-mesh, these sums have 0.35 states per eV and atom at the Fermi level.", "The resistivity times λ is 42.1 × 10⁻¹⁶ Ω m² in the ab plane and 12.0 along c, with a harmonic mean of 22.9."]}, "run_times": {"this_property": ["r²SCAN single point with band energies (12 atoms, 196 k-points, bands at 40 k-points): 35 s on 4 vCPUs (Intel Xeon).", "r²SCAN single point with band energies, 4 runs (12 atoms, 196 k-points): from 17 s (bands at 98 k-points) to 35 s (bands at 264 k-points) on 16 vCPUs, summing to 1.8 min.", "BoltzTraP2, band interpolation and Boltzmann transport, 3 runs (12 atoms, 8 bands): from 6 s (40 irreducible k-points) to 10 s (264 irreducible k-points) on 4 vCPUs (AMD EPYC), summing to 24 s.", "Together these used 32 vCPU-minutes."]}}